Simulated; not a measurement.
{"formula": "FeCl2·2H2O", "space_group": "C2/m", "property": "refractive index and optical absorption", "method": {"name": "r²SCAN+U+rVV10 by independent particles, moved to HSE06's gap, without excitons, local fields, phonons or spin–orbit coupling", "program": "dft", "known_error": "We have no test on magnets, and in our tests on 54 other crystals with direct gaps over 1.2 eV, it missed the refractive index measured below the gap by 3% on average."}, "notes": ["Those differ slightly, which adds to the error of any difference between the runs, and can by itself fail a check.", "In a magnet one shift for all transitions is crude, and those within an ion's own shell, which colour many such crystals, are missing. Local fields would lower the index and the absorption most for light polarised perpendicular to its chains.", "The onsets share the error of HSE06's gap. In our tests on 44 magnetic insulators of 3d metals, HSE06 missed the measured gap, mostly an edge of absorption, by 0.7 eV on average, and was usually too wide.", "The remaining notes are on the crystal's structure and ground state.", "In our tests on oxides, the gap in r²SCAN with a U missed measured ones by 0.5 eV on average, and was about as often too wide as too narrow.", "r²SCAN+U+rVV10 can choose the wrong magnetic order, or give one to a crystal that really has none."], "structure": {"cell": {"a": 7.184, "b": 8.418, "c": 3.634, "beta": 97.61}, "sites": [["Fe", "2a", 0, 0, 0], ["O", "4g", 0, 0.2437, 0], ["H", "8j", 0.0841, 0.3121, 0.1629], ["Cl", "4i", 0.2442, 0, 0.5521]], "relaxed_in": "r²SCAN+U+rVV10 (U = 2.5 eV on Fe)", "starting_structure": "a measured one from the Crystallography Open Database"}, "values": {"refractive_index_at_long_wavelengths": 1.71, "electronic_permittivity": 2.91, "refractive_index_at_589_nm": 1.73, "refractive_index_at_589_nm_by_polarisation": {"along b": 1.7, "at 38° from a": 1.7, "at 46° from c": 1.79}, "birefringence_at_long_wavelengths": 0.091, "birefringence_at_589_nm": 0.097, "abbe_number": 42, "onset_of_direct_absorption_at_1_per_μm_eV": 4.5, "onset_above_band_gap_eV": 0.59, "onset_of_direct_absorption_at_10_per_μm_eV": 5.91, "direct_absorption_at_589_nm_per_μm": 0, "efficiency_of_an_ideal_solar_cell_0.5_μm_thick_by_direct_absorption_percent": 0.0}, "measured": ["Measured: refractive index 1.6435 (at 589 nm, middle principal value).", "Measured: refractive index 1.703 (at 589 nm, greatest principal value).", "Measured: refractive index 1.702 (at 589 nm, greatest principal value, optical data).", "Measured: refractive index 1.605 (at 589 nm, least principal value)."], "ground_state": {"method": "r²SCAN+U+rVV10", "program": "dft", "energy_above_hull_meV_per_atom": 0, "magnetic_order": "antiferromagnetic"}, "notes_on_the_results": {"notes": ["Every transition is moved up by 0.54 eV, which makes the least direct gap 3.92 eV, as in HSE06. That is also its band gap.", "The transition across r²SCAN+U+rVV10's least direct gap is forbidden or nearly so: its Kane energy 2|p|²/m is under 0.01 eV. No transition at that point up to 3.0 eV higher has a mean Kane energy of 1 eV.", "Direct absorption that is under 1 per μm, but can still matter in a thick piece, begins at the least direct gap of 3.92 eV.", "Some polarisation reaches 1 per μm at 4.46 eV, and each has done so by 5.27 eV. But they don't all reach it at once until 5.57 eV.", "Up to 11 eV, the mean ε₂, smoothed, has a peak of 0.24 at 4.7 eV."]}, "run_times": {"this_property": ["HSE06 single point with band energies (18 atoms, 45 k-points, bands at 8 k-points, spin-polarised): 42 s on 16 vCPUs (AMD EPYC).", "PBEsol+U single point, 2 runs (18 atoms, 12 k-points, spin-polarised): 6 s each on 4 vCPUs (AMD EPYC).", "PBEsol+U search for the lowest filling of the orbitals (18 atoms, 12 k-points, spin-polarised, light settings): 12 s on 4 vCPUs (AMD EPYC).", "HSE06 single point with band energies (18 atoms, 45 k-points, bands at 8 k-points, spin-polarised): 3.1 min on 16 vCPUs (AMD EPYC).", "r²SCAN+U+rVV10 single point with independent-particle optics, 2 runs (18 atoms, 180 k-points, spin-polarised): 21 s (1 k-point for the optics, 38 empty bands) and 8.6 min (60 empty bands) on 16 vCPUs (AMD EPYC).", "Together these used 3.4 vCPU-hours."]}}